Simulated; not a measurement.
{"formula": "YMg", "space_group": "Pm-3m", "property": "the elastic constants, and the bulk, shear and Young's moduli", "method": {"name": "small strains, starting from the crystal as relaxed in MS2", "program": "VASP 6.6.1", "run_in": "MS2", "as_run": ["VASP strained the relaxed crystal, in MS2."], "in_general": "The cell is strained slightly along each independent direction, its atoms are relaxed, and the elastic constants are read from the stresses, in the ground state's own method and magnetic order. The moduli are Hill's means for a dense polycrystal at 0 K. They say how a perfect crystal gives at first, and nothing of when it yields or breaks. Our DFT code, VASP or ABINIT gives the forces and stresses, and our own scripts fit the constants to them. Outside our DFT code they also relax the atoms, and they correct VASP's stress for its cutoff."}, "notes": ["VASP strained the relaxed crystal, in MS2."], "caution": "Some of these results are doubtful; see the notes after them.", "structure": {"cell": {"a": 3.787}, "sites": [["Y", "1a", 0, 0, 0], ["Mg", "1b", 0.5, 0.5, 0.5]], "relaxed_in": "MS2", "starting_structure": "a measured one from the Crystallography Open Database"}, "values": {"bulk_modulus_in_GPa": 46, "shear_modulus_in_GPa": 28, "Young's_modulus_in_GPa": 70}, "notes_on_the_results": {"notes": ["Elastic constants in GPa (atoms relaxed under strains of about 2%): C₁₁ = 63.1, C₁₂ = 37.4, C₄₄ = 47.3.", "A polycrystal, by Hill's mean: bulk modulus 46.0 GPa, shear modulus 28.2 GPa, Young's modulus 70.2 GPa, Poisson's ratio 0.25. The crystal is so anisotropic that the mean is only a rough guide, since Reuss's and Voigt's bounds put the shear modulus between 22.8 and 33.5 GPa."]}, "run_times": {"this_calculation": ["The learned potential PET-OMat, finite-difference Hessian to precondition DFT's relaxation, 2 runs (2 atoms): 1 s each on 4 vCPUs (AMD EPYC).", "VASP, MS2 relaxation in a fixed cell for the elastic constants, 2 runs (2 atoms, 22×22×22 k-mesh, 1 step): 3.1 to 3.8 min each on 16 vCPUs (AMD EPYC).", "Together these used 1.9 vCPU-hours."]}}